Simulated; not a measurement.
{"formula": "Rb3AgF4", "space_group": "Pmn2_1", "property": "relaxed structure and formation energy", "method": {"name": "r²SCAN", "program": "dft", "known_error": "On oxides and halides in our tests, it missed measured formation enthalpies by 0.07 eV per atom and volumes by 1% on average. Its competing phases and elements may have used any of our builds. Put on one zero, their energies agreed within 0.13 meV per atom in nine of ten, but about one magnetic run in fifty ended in another state."}, "notes": ["A learned potential took the relaxation's first steps, and DFT finished it. No distortion of lower symmetry was looked for, except any that an order of spins or orbitals brings, so the crystal may be unstable against one.", "The hull is built from a list of measured and predicted phases of these elements, in the same method. Most of those were relaxed by a learned potential and then loosely by DFT, which in a few left the potential's cell as it was.", "In our tests the cohesive energies of 22 transition metals missed by 0.4 eV per atom on average, and a compound carries its elements' errors in proportion.", "A label such as Rb1 counts that element's sites, in the structure's order.", "The formation energy is relative to bcc Rb, fcc Ag and F₂ molecules.", "Our list of phases has no other structure of this formula, so none was compared.", "r²SCAN puts Cu's and Ag's filled d levels too high, so such a compound's gap is typically 1 to 2 eV too narrow, and can close."], "structure": {"cell": {"a": 10.741, "b": 5.538, "c": 5.537}, "sites": [["Rb", "2a", 0, 0.2482, 0], ["Rb", "4b", 0.25, 0.2506, 0.4984], ["Ag", "2a", 0, 0.7304, 0.48], ["F", "2a", 0, 0.2832, 0.5021], ["F", "2a", 0, 0.7497, 0.0323], ["F", "4b", 0.2175, 0.753, 0.501]], "relaxed_in": "r²SCAN", "before_relaxation": {"source": "a calculated one from the Alexandria database", "space_group": "Pmn2_1", "cell": {"a": 10.878, "b": 5.68, "c": 5.672}, "sites": [["Rb", "2a", 0, 0.2504, 0], ["Rb", "4b", 0.25, 0.2492, 0.4967], ["Ag", "2a", 0, 0.7246, 0.4729], ["F", "2a", 0, 0.2881, 0.5043], ["F", "2a", 0, 0.7535, 0.0357], ["F", "4b", 0.2202, 0.7528, 0.5002]]}}, "values": {"formation_energy_eV_per_atom": -2.412, "energy_above_hull_meV_per_atom": 38, "cohesive_energy_eV_per_atom": 3.49, "band_gap_eV": 2.88, "gap_is_direct": false, "least_direct_gap_eV": 3.34, "density_g_per_cm3": 4.44, "volume_Å3_per_atom": 20.58, "magnetic_order": "none", "dimensions_of_bonding": 3, "is_polar": true, "nearest_neighbours_Å": {"Ag–F": 2.34, "Rb–F": 2.69}, "neighbours": {"Rb1": "6 F at 2.76 to 3.03 Å [RbF₆ octahedron, angles 82 to 98°]", "Rb2": "6 F at 2.69 to 2.81 Å [RbF₆ octahedron, angles 79 to 98°]", "Ag": "4 F (2 at 2.34 and 2 at 2.48 Å) [AgF₄, with angles of 93, 95 and 172°]", "F1": "1 Ag at 2.48 Å and 4 Rb (2 at 2.69, 1 at 2.76 and 1 at 2.79 Å)", "F2": "1 Ag at 2.48 Å and 4 Rb (2 at 2.69, 1 at 2.77 and 1 at 2.78 Å)", "F3": "1 Ag at 2.34 Å and 5 Rb at 2.78 to 3.03 Å"}, "shortest_distances_of_other_pairs_Å": {"Rb–Ag": 3.77, "Rb–Rb": 3.85}, "lowest_mixture_of_other_formulas": [{"formula": "RbF", "space_group": "Fm-3m", "share_of_atoms": 0.667, "formation_energy_eV_per_atom": -2.87, "structure_is_from": "the Materials Project"}, {"formula": "RbAgF3", "space_group": "I4/mcm", "share_of_atoms": 0.208, "formation_energy_eV_per_atom": -2.067, "structure_is_from": "the Materials Project"}, {"formula": "Ag2F", "space_group": "P-3m1", "share_of_atoms": 0.125, "formation_energy_eV_per_atom": -0.847, "structure_is_from": "the Materials Project"}], "energy_above_that_mixture_meV_per_atom": 38}, "notes_on_the_results": {"notes": ["The relaxed crystal is itself among the listed phases, one from Alexandria.", "No moments survive from a start with parallel spins.", "The band gap is indirect, from the zone-boundary point k = (0.5, 0.5, 0.5) to Γ. The least direct gap lies at Γ. Here k is in the reciprocal axes of the conventional cell."]}, "run_times": {"relaxation_and_ground_state": ["The learned potential PET-MAD, first guess at the structure, which DFT may not use (16 atoms): 10 s on 4 vCPUs (AMD EPYC).", "r²SCAN single point, 2 runs (16 atoms): 39 s (36 k-points, spin-polarised) and 51 s (144 k-points) on 4 vCPUs (Intel Xeon).", "r²SCAN relaxation (16 atoms, 36 k-points, 5 steps): 29 s on 4 vCPUs (Intel Xeon).", "r²SCAN single point with band energies (16 atoms, 36 k-points, bands at 73 k-points): 26 s on 16 vCPUs (Intel Xeon).", "r²SCAN single point with band energies (16 atoms, 36 k-points, bands at 15 k-points): 23 s on 4 vCPUs (Intel Xeon).", "Together these used 17 vCPU-minutes."]}}